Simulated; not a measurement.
{"formula": "Y11Sn10", "space_group": "I4/mmm", "property": "orbital make-up of the electronic states", "method": {"name": "r²SCAN, with Löwdin's projections of the states", "program": "our DFT code", "known_error": "In our tests on 61 crystals, our DFT code and VASP agreed within 0.05 eV on a centre and 1 point on a share nine times in ten, but another choice of orbitals often changes a share by 10 to 60% of itself, and typically moves a centre by 0.1 eV, or by 0.3 for an early metal's d and 0.7 for a metal's p."}, "notes": ["Our DFT code projects the states on free atoms' orbitals, made orthogonal by Löwdin's method, and our own script averages over energy, so counts and shares are approximate.", "A shell's centre is the mean energy of the middle 80% of its filled states, over all its element's atoms, and its marks are the means around their 10% and 90% points. Its count includes its share of the bonds, so a formally empty shell has one too.", "Energies are from the Fermi level, and states are counted down to −17 eV. A shell may have gaps between its marks, so its centre is a mean and needn't be a level. Weight in a distant band can pull a mark far out, and the centre too.", "Densities of states are of both spins, and are converged to about 5%, except beside narrow peaks and in dips. Those at the Fermi level are averaged over about 0.1 eV, so beside a steep edge they take in its tail.", "The rest of the states lies in shells that aren't named, such as most elements' outer s, or in no orbital, as between the atoms. Most metals' empty p shells aren't projected on, so their neighbours' counts and shares take in part of that weight.", "The d shell of Y is wide enough to take in part of the neighbours' states, so its weight in the filled states and at the Fermi level can be too high.", "These states are calculated without spin–orbit coupling, which would split Sn 5p."], "values": {"filled_shells": {"Y 4d": {"electrons_per_atom": 2.0, "centre_eV": -2.07, "lower_mark_eV": -6.3, "upper_mark_eV": -0.4}, "Sn 5s": {"electrons_per_atom": 1.4, "centre_eV": -7.6, "lower_mark_eV": -9.1, "upper_mark_eV": -4.6}, "Sn 5p": {"electrons_per_atom": 3.0, "centre_eV": -2.36, "lower_mark_eV": -4.9, "upper_mark_eV": -1.0}}, "states_at_the_fermi_level_per_eV_per_atom": 0.59, "mean_states_per_eV_per_atom_in_ranges_from_the_fermi_level": {"−1.5 to 0 eV": 0.54, "−0.3 to 0 eV": 0.41, "0 to 0.3 eV": 0.66, "0 to 1.5 eV": 0.67}, "shares_at_the_fermi_level_percent": {"Y 4d": 76, "Sn 5p": 17, "Sn 5s": 1, "the rest": 5}, "states_at_the_fermi_level_per_eV_per_atom_of_its_element": {"Y 4d": 0.86, "Sn 5s": 0.018, "Sn 5p": 0.21}}, "structure": {"cell": {"a": 11.625, "c": 17.149}, "sites": [["Y", "4e", 0, 0, 0.3366], ["Y", "8h", 0.175, 0.175, 0], ["Y", "16n", 0, 0.2517, 0.1891], ["Y", "16n", 0, 0.3296, 0.3986], ["Sn", "4d", 0, 0.5, 0.25], ["Sn", "4e", 0, 0, 0.1148], ["Sn", "8h", 0.3721, 0.3721, 0], ["Sn", "8i", 0.3554, 0, 0], ["Sn", "16m", 0.2062, 0.2062, 0.3231]], "relaxed_in": "r²SCAN", "starting_structure": "a calculated one from the Materials Project"}, "ground_state": {"method": "r²SCAN", "program": "our DFT code", "energy_above_hull_meV_per_atom": 5, "magnetic_order": "none"}, "notes_on_the_results": {"notes": ["Within 1.5 eV of the Fermi level the density of states, per eV and atom and averaged over about 0.1 eV, is highest (1.08) at the lower end of that range. Within 1.5 eV of the Fermi level it is lowest (0.25) at −0.65 eV."]}, "run_times": {"this_property": ["Our DFT code, r²SCAN single point with density of states (42 atoms, 4×4×4 k-mesh, 8×8×8 k-mesh for the density of states): 5.5 min on 16 vCPUs (AMD EPYC)."]}}